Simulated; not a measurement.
{"formula": "NiGaGe", "space_group": "F-43m", "property": "optical response and colour of a metal", "method": {"name": "r²SCAN", "program": "dft", "known_error": "In our tests on 21 metals, its reflectance near 633 nm missed the measured one by 4 percentage points in the median, but by 19 to 28 in copper, TiN and AuAl₂, and in an earlier test by 38 in VN."}, "notes": ["The spectrum is that of independent particles, without local fields or spin–orbit coupling. The free electrons' damping isn't calculated, but taken as 0.1 eV. The transitions between bands are smeared by 0.1 eV, and their lifetimes, which would smooth peaks and dips, are left out.", "A reflectance is a flat surface's at normal incidence, and the colour is that of its mirror reflection in daylight. They and ε are means over polarisations. The film is free-standing and has that mean ε, and the sunlight is AM1.5G. The sphere is far smaller than the wavelength, and a value for a range is a mean over photon energy. The dip is the lowest clear local minimum from 390 to 750 nm, and its place is only rough.", "The lowest plasmon is taken as the first energy at which ε₁ rises through zero with an ε₂ under 2, or under 5 if that zero is sharp. The strongest peak of energy loss can lie far higher. Over 8 eV ε₁ often grazes zero, so the plasmon can be many eV wide, and another zero could have counted. Its energy hasn't been tested against measurement."], "values": {"unscreened_plasma_energy_of_free_electrons_eV": 7.38, "lowest_plasmon_eV": 16.73, "interband_onset_eV": null, "reflectance_percent": {"450 nm": 66, "550 nm": 45, "633 nm": 40, "650 nm": 41}, "permittivity_at_633_nm": {"ε1": 3.2, "ε2": 11}, "dip_in_reflectance": {"wavelength_nm": 620, "reflectance_percent": 39}, "interband_ε2": {"0.5 eV": 29, "0.75 eV": 16, "1 eV": 12, "1.25 eV": 10, "1.5 eV": 9.4, "2 eV": 11, "3 eV": 15, "5 eV": 10}, "colour_CIELAB": {"L*": 74, "a*": -1, "b*": -18, "C*": 18}, "sunlight_absorbed_by_an_opaque_piece_percent": 35, "daylight_through_a_10_nm_film_percent": 26, "absorption_of_a_small_sphere_in_water_um2_per_um3": {"400 to 700 nm": 11, "700 to 1350 nm": 7.4}, "mean_interband_ε2_from_800_to_2500_nm": 14}, "structure": {"cell": {"a": 5.624}, "sites": [["Ni", "4a", 0, 0, 0], ["Ga", "4c", 0.25, 0.25, 0.25], ["Ge", "4d", 0.75, 0.75, 0.75]], "relaxed_in": "r²SCAN", "starting_structure": "a calculated one from the Open Quantum Materials Database"}, "ground_state": {"method": "r²SCAN", "program": "dft", "energy_above_hull_meV_per_atom": 30, "magnetic_order": "none"}, "notes_on_the_results": {"notes": ["The mean ε₁ first rises through zero at 1.84 eV, but with an ε₂ of 11 that is too damped to count as a plasmon. The lowest zero that is sharp, or has little loss, is the plasmon at 16.73 eV.", "Up to 8 eV, the mean ε₂ of the transitions between bands has local peaks of 32 at 2.6 eV and 13 at 3.9 eV. It is already over 1 at 0.3 eV, the lowest energy that is looked at, so no onset is given. A clear window, in which it stays under 1 just above the plasmon, is looked for only where the plasmon lies under 5 eV.", "Between 0.5 and 5 eV, a small sphere of it in water absorbs with its most prominent peak at 3.44 eV, where its cross-section for each volume is 49 μm² per μm³ and ε is −3.2 + 7.6i. The sphere's plasmon needs ε₁ near −3.5 and a small ε₂."]}, "run_times": {"this_property": ["r²SCAN single point with independent-particle optics (3 atoms, 11×11×11 k-mesh, 43 bands, k·p interpolation between the k-points): 23 s on 4 vCPUs (AMD EPYC)."]}}